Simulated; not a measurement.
{"series": "Core levels after a step on several surfaces: Hf(MeCp)₂Me(OMe) binds at X–H and loses MeCp as MeCpH", "what_changes": "the surface", "about": "These values are gathered from the members' own records, and the series may have further members that aren't given here. A pair of members is compared in the methods that have both. The methods disagree on it if two put it in opposite orders, each by more than any stated margin, and it's otherwise too close to tell if one is within that margin. Signs are counted likewise. A percentage is null where the mean size is within the margin. Agreement between methods doesn't show that they're right.", "quantities": [{"quantity": "Hf 4f7/2 binding energy from the clean face's vacuum level, in eV", "methods_and_checks": ["Plane-wave PAW DFT in VASP 6.6.1, as the difference of total energies with and without a core hole, corrected on a surface for the hole's periodic images. Each functional takes the same structure, which r²SCAN+rVV10 in our DFT code relaxed, mostly from a learned potential's proposal. Each element's binding energies are tied to one measured line, so the functionals' agreement on their size shows little, and it's their changes between members that test them. The runs have a frozen core, and on our test molecules r²SCAN's 2p shifts of Al, Si, P and S were on average 6 to 7% larger than all-electron PySCF's, by up to 0.6 eV, and some metals' were off by as large a share or more. A small shift whose initial- and final-state parts nearly cancel can be off by a larger one. A member with unlike atoms of an element gives the sort that its note names. Unless the quantity names an element, that atom can be of another element from one member to the next, as the one that binds comes first. Outside metals each face has its own zero, its vacuum level, so a change of binding energy between faces includes that of their potentials, and spectra wouldn't show it as it stands. Members can differ in their site and coverage, and their own records have the known errors."], "members": [{"member": "hydroxylated monoclinic HfO₂(-111), with 2.3 terminal OH and 2.3 bridging OH per nm²", "note": "4f7/2 of Hf in C8H13HfO, bonded to O and 6 C, and to 2 O of the surface; its sort is unchecked against measurements", "r²SCAN": 21.01, "HSE06": 20.94, "PBEsol": 20.72}, {"member": "α-cristobalite SiO₂(101) with 4.9 single silanols per nm²", "note": "4f7/2 of Hf in C8H13HfO, bonded to O and 6 C, and to O of the surface; its sort is unchecked against measurements", "r²SCAN": 21.54, "HSE06": 21.47, "PBEsol": 21.26}], "agreement": {"margin": 0.1, "all methods": {"on_each_member's_sign": {"agree": 2, "disagree": 0}, "on_each_pair's_order": {"agree": 1, "disagree": 0}}, "HSE06 against r²SCAN": {"on_each_member's_sign": {"agree": 2, "disagree": 0}, "on_each_pair's_order": {"agree": 1, "disagree": 0}, "mean_difference": -0.07, "mean_absolute_difference_as_percent_of_the_mean_size": 0.3, "mean_absolute_difference_in_changes_between_members_as_percent_of_their_mean_size": 0.0}, "PBEsol against r²SCAN": {"on_each_member's_sign": {"agree": 2, "disagree": 0}, "on_each_pair's_order": {"agree": 1, "disagree": 0}, "mean_difference": -0.285, "mean_absolute_difference_as_percent_of_the_mean_size": 1.3, "mean_absolute_difference_in_changes_between_members_as_percent_of_their_mean_size": 1.9}}}, {"quantity": "O 1s binding energy from the clean face's vacuum level, in eV", "methods_and_checks": ["Plane-wave PAW DFT in VASP 6.6.1, as the difference of total energies with and without a core hole, corrected on a surface for the hole's periodic images. Each functional takes the same structure, which r²SCAN+rVV10 in our DFT code relaxed, mostly from a learned potential's proposal. Each element's binding energies are tied to one measured line, so the functionals' agreement on their size shows little, and it's their changes between members that test them. The runs have a frozen core, and on our test molecules r²SCAN's 2p shifts of Al, Si, P and S were on average 6 to 7% larger than all-electron PySCF's, by up to 0.6 eV, and some metals' were off by as large a share or more. A small shift whose initial- and final-state parts nearly cancel can be off by a larger one. A member with unlike atoms of an element gives the sort that its note names. Unless the quantity names an element, that atom can be of another element from one member to the next, as the one that binds comes first. Outside metals each face has its own zero, its vacuum level, so a change of binding energy between faces includes that of their potentials, and spectra wouldn't show it as it stands. Members can differ in their site and coverage, and their own records have the known errors."], "members": [{"member": "hydroxylated monoclinic HfO₂(-111), with 2.3 terminal OH and 2.3 bridging OH per nm²", "note": "1s of O in C8H13HfO, bonded to C and Hf, and to Hf of the surface; its sort is unchecked against measurements", "r²SCAN": 536.94, "HSE06": 536.94, "PBEsol": 537.04}, {"member": "α-cristobalite SiO₂(101) with 4.9 single silanols per nm²", "note": "1s of O in C8H13HfO, bonded to C and Hf; its sort is unchecked against measurements", "r²SCAN": 537.22, "HSE06": 537.18, "PBEsol": 537.35}], "agreement": {"margin": 0.1, "all methods": {"on_each_member's_sign": {"agree": 2, "disagree": 0}, "on_each_pair's_order": {"agree": 1, "disagree": 0}}, "HSE06 against r²SCAN": {"on_each_member's_sign": {"agree": 2, "disagree": 0}, "on_each_pair's_order": {"agree": 1, "disagree": 0}, "mean_difference": -0.02, "mean_absolute_difference_as_percent_of_the_mean_size": 0.0, "mean_absolute_difference_in_changes_between_members_as_percent_of_their_mean_size": 14.3}, "PBEsol against r²SCAN": {"on_each_member's_sign": {"agree": 2, "disagree": 0}, "on_each_pair's_order": {"agree": 1, "disagree": 0}, "mean_difference": 0.115, "mean_absolute_difference_as_percent_of_the_mean_size": 0.0, "mean_absolute_difference_in_changes_between_members_as_percent_of_their_mean_size": 10.7}}}, {"quantity": "C 1s binding energy from the clean face's vacuum level, in eV", "methods_and_checks": ["Plane-wave PAW DFT in VASP 6.6.1, as the difference of total energies with and without a core hole, corrected on a surface for the hole's periodic images. Each functional takes the same structure, which r²SCAN+rVV10 in our DFT code relaxed, mostly from a learned potential's proposal. Each element's binding energies are tied to one measured line, so the functionals' agreement on their size shows little, and it's their changes between members that test them. The runs have a frozen core, and on our test molecules r²SCAN's 2p shifts of Al, Si, P and S were on average 6 to 7% larger than all-electron PySCF's, by up to 0.6 eV, and some metals' were off by as large a share or more. A small shift whose initial- and final-state parts nearly cancel can be off by a larger one. A member with unlike atoms of an element gives the sort that its note names. Unless the quantity names an element, that atom can be of another element from one member to the next, as the one that binds comes first. Outside metals each face has its own zero, its vacuum level, so a change of binding energy between faces includes that of their potentials, and spectra wouldn't show it as it stands. Members can differ in their site and coverage, and their own records have the known errors."], "members": [{"member": "hydroxylated monoclinic HfO₂(-111), with 2.3 terminal OH and 2.3 bridging OH per nm²", "note": "1s of C in C8H13HfO, bonded to 3 H and Hf, and to Hf of the surface; its sort is unchecked against measurements", "r²SCAN": 288.36, "HSE06": 288.44, "PBEsol": 288.43}, {"member": "α-cristobalite SiO₂(101) with 4.9 single silanols per nm²", "note": "1s of C in C8H13HfO, bonded to 3 H and O; its sort is unchecked against measurements", "r²SCAN": 291.92, "HSE06": 291.93, "PBEsol": 291.84}], "agreement": {"margin": 0.1, "all methods": {"on_each_member's_sign": {"agree": 2, "disagree": 0}, "on_each_pair's_order": {"agree": 1, "disagree": 0}}, "HSE06 against r²SCAN": {"on_each_member's_sign": {"agree": 2, "disagree": 0}, "on_each_pair's_order": {"agree": 1, "disagree": 0}, "mean_difference": 0.045, "mean_absolute_difference_as_percent_of_the_mean_size": 0.0, "mean_absolute_difference_in_changes_between_members_as_percent_of_their_mean_size": 2.0}, "PBEsol against r²SCAN": {"on_each_member's_sign": {"agree": 2, "disagree": 0}, "on_each_pair's_order": {"agree": 1, "disagree": 0}, "mean_difference": -0.005, "mean_absolute_difference_as_percent_of_the_mean_size": 0.0, "mean_absolute_difference_in_changes_between_members_as_percent_of_their_mean_size": 4.2}}}, {"quantity": "shift from the substrate's own line, of a surface atom that the species has changed, in eV", "methods_and_checks": ["Plane-wave PAW DFT in VASP 6.6.1, as the difference of total energies with and without a core hole, corrected on a surface for the hole's periodic images. Each functional takes the same structure, which r²SCAN+rVV10 in our DFT code relaxed, mostly from a learned potential's proposal. Each element's binding energies are tied to one measured line, so the functionals' agreement on their size shows little, and it's their changes between members that test them. The runs have a frozen core, and on our test molecules r²SCAN's 2p shifts of Al, Si, P and S were on average 6 to 7% larger than all-electron PySCF's, by up to 0.6 eV, and some metals' were off by as large a share or more. A small shift whose initial- and final-state parts nearly cancel can be off by a larger one. A member with unlike atoms of an element gives the sort that its note names. Unless the quantity names an element, that atom can be of another element from one member to the next, as the one that binds comes first. Outside metals each face has its own zero, its vacuum level, so a change of binding energy between faces includes that of their potentials, and spectra wouldn't show it as it stands. Members can differ in their site and coverage, and their own records have the known errors."], "members": [{"member": "hydroxylated monoclinic HfO₂(-111), with 2.3 terminal OH and 2.3 bridging OH per nm²", "note": "4f7/2 of surface Hf bonded to 6 O, and to O of the species; its sort is unchecked against measurements", "r²SCAN": 0.15, "HSE06": 0.17, "PBEsol": 0.14}, {"member": "α-cristobalite SiO₂(101) with 4.9 single silanols per nm²", "note": "1s of surface O bonded to Si, and to Hf of the species; its sort is unchecked against measurements", "r²SCAN": -1.32, "HSE06": -1.34, "PBEsol": -1.25}], "agreement": {"margin": 0.1, "all methods": {"on_each_member's_sign": {"agree": 2, "disagree": 0}, "on_each_pair's_order": {"agree": 1, "disagree": 0}}, "HSE06 against r²SCAN": {"on_each_member's_sign": {"agree": 2, "disagree": 0}, "on_each_pair's_order": {"agree": 1, "disagree": 0}, "mean_difference": 0.0, "mean_absolute_difference_as_percent_of_the_mean_size": 2.7, "mean_absolute_difference_in_changes_between_members_as_percent_of_their_mean_size": 2.7}, "PBEsol against r²SCAN": {"on_each_member's_sign": {"agree": 2, "disagree": 0}, "on_each_pair's_order": {"agree": 1, "disagree": 0}, "mean_difference": 0.03, "mean_absolute_difference_as_percent_of_the_mean_size": 5.4, "mean_absolute_difference_in_changes_between_members_as_percent_of_their_mean_size": 5.4}}}]}